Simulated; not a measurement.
{"formula": "BaLaCo2O6", "space_group": "P4/mmm", "property": "relaxed structure and formation energy", "method": {"name": "r²SCAN+U (U = 2.3 eV on Co)", "program": "dft", "known_error": "On oxides and halides with a U in our tests, it missed measured formation enthalpies by 0.03 eV per atom and volumes by 1% on average. Its competing phases and elements may have used any of our builds. Put on one zero, their energies agreed within 0.13 meV per atom in nine of ten, but about one magnetic run in fifty ended in another state."}, "notes": ["A learned potential took the relaxation's first steps, and DFT finished it. No distortion of lower symmetry was looked for, except any that an order of spins or orbitals brings, so the crystal may be unstable against one.", "The hull is built from a list of measured and predicted phases of these elements, in the same method. Most of those were relaxed by a learned potential and then loosely by DFT, which in a few left the potential's cell as it was.", "The energies of the metals with a U, and of O₂, F₂ and Cl₂, each have a shift that is fitted to measured formation enthalpies.", "The states at the Fermi level are averaged over about 0.1 eV.", "A label such as O1 counts that element's sites, in the structure's order.", "The formation energy is relative to bcc Ba, double hcp La, Co's fitted energy and O₂'s fitted energy.", "r²SCAN+U can choose the wrong magnetic order, or give one to a crystal that really has none."], "caution": "Some of these results are doubtful; see the notes after them.", "structure": {"cell": {"a": 3.953, "c": 7.661}, "sites": [["Ba", "1a", 0, 0, 0], ["La", "1b", 0, 0, 0.5], ["Co", "2h", 0.5, 0.5, 0.2509], ["O", "1c", 0.5, 0.5, 0], ["O", "1d", 0.5, 0.5, 0.5], ["O", "4i", 0, 0.5, 0.269]], "relaxed_in": "r²SCAN+U (U = 2.3 eV on Co)", "before_relaxation": {"source": "a calculated one from the Materials Project", "space_group": "P4/mmm", "cell": {"a": 3.886, "c": 7.931}, "sites": [["Ba", "1a", 0, 0, 0], ["La", "1b", 0, 0, 0.5], ["Co", "2h", 0.5, 0.5, 0.2512], ["O", "1c", 0.5, 0.5, 0], ["O", "1d", 0.5, 0.5, 0.5], ["O", "4i", 0, 0.5, 0.2718]]}}, "values": {"formation_energy_eV_per_atom": -2.182, "energy_above_hull_meV_per_atom": 69, "band_gap_eV": 0.0, "states_at_fermi_level_per_eV_per_atom": 0.16, "unenhanced_sommerfeld_coefficient_mJ_per_K2_per_mol_of_atoms": 0.37, "density_g_per_cm3": 6.8, "volume_Å3_per_atom": 11.97, "magnetic_order": "antiferromagnetic", "kind_of_order_is_decided_in_this_method": true, "net_moment_μB_per_formula_unit": 0.0, "dimensions_of_bonding": 3, "is_polar": false, "nearest_neighbours_Å": {"Co–O": 1.91, "La–O": 2.65, "Ba–O": 2.8}, "neighbours": {"Ba": "12 O (4 at 2.80 and 8 at 2.86 Å) [BaO₁₂ cuboctahedron]", "La": "12 O (8 at 2.65 and 4 at 2.80 Å) [LaO₁₂ cuboctahedron]", "Co": "6 O (1 at 1.91, 1 at 1.92 and 4 at 1.98 Å) [CoO₆ octahedron, angles 86 to 94°]", "O1": "2 Co at 1.92 Å (180° apart) and 4 Ba at 2.80 Å", "O2": "2 Co at 1.91 Å (180° apart) and 4 La at 2.80 Å", "O3": "2 Co at 1.98 Å (172° apart), 2 La at 2.65 Å and 2 Ba at 2.86 Å"}, "shortest_distances_of_other_pairs_Å": {"La–Co": 3.38, "Ba–Co": 3.39, "Co–Co": 3.82, "Ba–La": 3.83, "Ba–Ba": 3.95, "La–La": 3.95}, "lowest_mixture_of_other_formulas": [{"formula": "BaCoO3", "space_group": "P6_3/mmc", "share_of_atoms": 0.5, "formation_energy_eV_per_atom": -1.956, "structure_is_from": "the Materials Project"}, {"formula": "LaCoO3", "space_group": "R-3c", "share_of_atoms": 0.5, "formation_energy_eV_per_atom": -2.546, "structure_is_from": "the Materials Project"}], "energy_above_that_mixture_meV_per_atom": 69}, "measured": ["Measured: saturation moment per atom 0.4 μB (5 K, SQUID magnetometry).", "Measured: saturation moment per atom 0.3 μB (5 K, SQUID magnetometry)."], "notes_on_the_results": {"notes": ["Through its 12 O, Ba shares faces with 4 Ba, 2 La and 8 Co, and corners with 4 Ba and 8 La. Through its 12 O, La shares faces with 2 Ba, 4 La and 8 Co, and corners with 8 Ba and 4 La. Through its 6 O, Co shares faces with 4 Ba and 4 La, and corners with 6 Co (Co–O–Co 172 to 180°).", "Learned potentials relaxed some other structures of this formula and put them higher, and DFT didn't calculate them, so one may still be lower. The nearest is in space group Fm-3m, and is estimated to lie about 45 meV per atom higher.", "The relaxed crystal is itself among the listed phases, one from the Materials Project, and the Materials Project or the COD lists a sample in its space group.", "Occupations of the d shells' natural orbitals, out of 1 for each spin, with U = 2.3 eV on Co: Co, majority 1.00 × 3, 0.95, 0.91 and minority 1.00, 0.46, 0.24, 0.18 × 2.", "The electrons with a U may settle in several states, and this is the lowest that a search found in this cell.", "The crystal comes out as a metal with its U, which suits insulators: a U favours moments, and an order of charges or orbitals that would open a gap can be missed."]}, "run_times": {"relaxation_and_ground_state": ["r²SCAN+U single point, 4 runs (10 atoms, spin-polarised): from 11 s to 93 s (both of those: 72 k-points) on 4 vCPUs (AMD EPYC), summing to 2.3 min.", "r²SCAN+U search for the lowest filling of the orbitals, 2 runs (10 atoms, 18 k-points, spin-polarised, light settings): 8 to 44 s each on 4 vCPUs (AMD EPYC).", "r²SCAN+U relaxation, 7 runs (spin-polarised): from 15 s (10 atoms, 384 k-points, 5 steps) to 30 s (20 atoms, 400 k-points, 4 steps) on 16 vCPUs (AMD EPYC), summing to 2.4 min.", "r²SCAN+U single point, 12 runs (light settings): from 8 s (10 atoms, 75 k-points, spin-polarised) to 21 s (20 atoms, 144 k-points, spin-polarised) on 4 vCPUs (AMD EPYC), summing to 3.1 min.", "r²SCAN+U single point, 9 runs (spin-polarised): from 8 s (20 atoms, 108 k-points, light settings) to 19 s (20 atoms, 400 k-points) on 16 vCPUs (AMD EPYC), summing to 1.9 min.", "r²SCAN+U single point with band energies (10 atoms, 800 k-points, bands at 186 k-points, spin-polarised): 15 s on 16 vCPUs (AMD EPYC).", "Together these used 98 vCPU-minutes."]}}